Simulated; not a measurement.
{"formula": "NaTl2Cr3F12", "space_group": "C2/m", "property": "magnetic ground state among collinear orders", "method": {"name": "r²SCAN+U (U = 1 eV on Cr)", "program": "dft", "known_error": "On oxides and halides with a U in our tests, it told rightly whether a magnet has a net moment or is an antiferromagnet in 158 of 184, missed measured ordered moments by 0.3 μB on average, and gave an order to 10 of 11 that really have none. Its competing phases and elements may have used any of our builds. Put on one zero, their energies agreed within 0.13 meV per atom in nine of ten, but about one magnetic run in fifty ended in another state."}, "notes": ["The moments are spins alone, and a site's is that within a sphere whose radius is about 0.4 of its atom's shortest bond.", "A label such as Cr2 counts that element's sites, in the structure's order.", "The values with spin–orbit coupling rest on a further run, with no atom moved and the spins started along c. All the others leave it out.", "In our tests on five chlorides and bromides, the gap in r²SCAN with a U was up to 1.5 eV too narrow. We have tested no fluoride, whose gap may be several eV too narrow."], "caution": "Some of these results are doubtful; see the notes after them.", "values": {"magnetic_order": "antiferromagnetic", "kind_of_order_is_decided_in_this_method": true, "net_moment_μB_per_formula_unit": 0.0, "site_moments_μB": {"Cr2": [2.38, -2.38], "Cr1": [2.37, -2.37]}, "with_spin_orbit": {"sizes_of_spin_moments_μB": {"Cr": 2.37}}, "without_it_on_the_same_k_points": {"sizes_of_spin_moments_μB": {"Cr": 2.37}}, "list_of_orders_from_another_structure_or_filling": [{"order": "spins opposed in 2/3 of the Cr–Cr pairs at 3.66 Å, 1/3 at 6.25 Å and 2/3 at 6.35 Å", "energy_meV_per_magnetic_atom": -4.7}, {"order": "spins opposed in 2/3 of the Cr–Cr pairs at 3.66 Å, 2/3 at 6.25 Å and 2/3 at 6.35 Å", "energy_meV_per_magnetic_atom": -4.6}, {"order": "the ground state's order (spins opposed in 2/3 of the Cr–Cr pairs at 3.66 Å, 1/3 at 6.25 Å and 1/3 at 6.35 Å)", "energy_meV_per_magnetic_atom": -4.5}, {"order": "spins opposed in 2/3 of the Cr–Cr pairs at 3.66 Å, 2/3 at 6.25 Å and 1/3 at 6.35 Å", "energy_meV_per_magnetic_atom": -4.5}, {"order": "parallel spins", "energy_meV_per_magnetic_atom": 0}]}, "structure": {"cell": {"a": 12.54, "b": 7.281, "c": 7.064, "beta": 121.93}, "sites": [["Na", "2a", 0, 0, 0], ["Tl", "4i", 0.3422, 0, 0.1091], ["Cr", "2c", 0, 0, 0.5], ["Cr", "4f", 0.25, 0.25, 0.5], ["F", "4i", 0.1118, 0, 0.8094], ["F", "4i", 0.3058, 0, 0.5754], ["F", "8j", 0.0898, 0.1929, 0.458], ["F", "8j", 0.1813, 0.2029, 0.1941]], "relaxed_in": "r²SCAN+U (U = 1 eV on Cr)", "starting_structure": "a calculated one from the Alexandria database"}, "ground_state": {"method": "r²SCAN+U", "program": "dft", "energy_above_hull_meV_per_atom": 6}, "notes_on_the_results": {"notes": ["By their coarse meshes of k-points, the list's energies can be several meV off.", "The runs in the list of orders had another structure, spin state or filling of the orbitals than the ground state, so their energies don't measure the coupling of its spins.", "The crystal's relaxation began in space group R-3m with 18 atoms in the primitive cell, and didn't keep that symmetry.", "Spins are opposed in half of the Cr1–Cr2 pairs at 3.63 Å and in all of the Cr2–Cr2 pairs at 3.64 Å. The spins form (010) layers 1.8 Å apart, two up and two down. The pairs that F bridges at over 140° are Cr–F–Cr at 3.63 Å (141 to 143°), 2/3 opposed.", "This is the lowest state found from eight collinear starts. The list's distances and energies, per Cr, are from rougher runs with fewer k-points, on the structure to which parallel spins first relaxed. With the two compared states relaxed and with the full k-points, this state lies 3.0 meV per Cr below parallel spins. The order that is lowest in the list has no final run to set against this one, so the pattern of the opposed spins is in doubt. The list leaves out further states, from −2.2 up.", "Parallel spins gain 29 meV per Cr by a distortion that changes the crystal's symmetry, to which an opposed order led, and the comparison allows for that."]}}